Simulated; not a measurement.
{"material": "amorphous Zn₇₈In₂₂ oxide", "family": "amorphous oxide semiconductors", "design": {"base": "Zn", "second": "In", "second_percent": 22, "third": null, "third_percent": 0, "fourth": null, "fourth_percent": 0}, "nominal_atomic_percent": {"In": 10.43, "O": 52.61, "Zn": 36.97}, "method": "One cell of this glass, which learned potentials quenched from the melt and DFT then relaxed. One cell's values scatter about the glass's. Springs kept the hot anions from pairing. So fast a quench leaves more disorder than a real glass has, and the composition may really crystallise or unmix. VASP then calculated the cells in r²SCAN+rVV10 at one k-point, without spin. A cell counts as relaxed if no force is over 0.15 eV/Å. A learned potential proposes how the ions follow a strain or a field, and directions in which it slides are pinned. That can leave one cell's modulus a fifth too high. The moduli are Voigt's averages, an upper bound. Neighbours are counted within 1.32 times the cation's usual distance to its three nearest anions, and their means are over the cations. The mean bond length averages each kind of bond's median. The formation energy is from the elements' crystals and molecules, whose runs had their own cutoff and k-meshes, with no correction. The electrons' responses are plain r²SCAN's. The spectrum is of independent electrons on a finer mesh, with the empty bands raised by HSE06's shift. Tauc's line is fitted where α is 30,000 to 200,000 per cm, and no gap is given where it ends well below the cells' lowest transitions. The index is at 633 nm, from ε∞ in a finite field, with that spectrum's dispersion.", "check_against_measurements": {"summary": "Against measurements on dense films and bulk glasses of oxides and oxynitrides, this method's mean error, and its root-mean-square error in a change, were: density 1% low and 5% (45 cases); Young's modulus 18% low and 21% (29 cases); index 1% high and 3% (34 cases); dielectric constant κ 3% low and 37% (76 cases); Tauc gap 13% low and 23% (31 cases, and 1 with no value). Over amorphous materials of all sorts, they were 1% high and 2% for 50 bond lengths, and 1% high and 13% for 53 coordination numbers. No formation energy or thermal conductivity was compared.", "properties": {"density": {"bar": "met", "least_change_taken_as_resolved": "12%"}, "Young's modulus": {"bar": "missed, with an error in a change of 21% (23% among films), against a bar of 11% and 64% for predicting no change", "least_change_taken_as_resolved": "26%"}, "refractive index": {"bar": "missed, with an error in a change of 4.1% among films, against a bar of 3.5% and 19% for predicting no change", "least_change_taken_as_resolved": "7%"}, "dielectric constant κ": {"bar": "missed, with an error in a change of 37% (45% among films), against a bar of 15% and 90% for predicting no change", "least_change_taken_as_resolved": "57%"}, "mean bond length": {"bar": "missed, with an error in a change of 2.7% among films, against a bar of 2% and 22% for predicting no change", "least_change_taken_as_resolved": "4%"}, "mean coordination number": {"bar": "missed, with an error in a change of 13% (15% among films), against a bar of 10% and 69% for predicting no change", "least_change_taken_as_resolved": "17%"}}}, "atoms_in_the_cell": {"In": 10, "O": 51, "Zn": 36}, "density_g_per_cm3": 5.763, "youngs_modulus_gpa": 88.736, "mean_coordination": 4.326, "mean_bond_length_angstrom": 2.016, "formation_energy_ev_per_atom": -1.56, "bulk_modulus_gpa": 91.091, "shear_modulus_gpa": 33.169, "failures": [], "structure_from_the_learned_potential": {"cubic_cell_side_angstrom": 10.807, "positions_angstrom": {"In": [[7.861, 2.767, 2.569], [0.514, 6.431, 1.314], [6.342, 5.632, 9.254], [8.636, 7.853, 10.045], [3.892, 3.171, 8.983], [4.978, 0.671, 2.784], [2.207, 5.696, 3.703], [7.413, 0.019, 5.182], [7.35, 6.816, 1.955], [4.547, 5.692, 6.168]], "O": [[3.484, 1.065, 8.924], [6.428, 4.742, 5.413], [2.958, 0.754, 3.327], [8.349, 2.817, 0.501], [8.293, 7.769, 3.544], [0.3, 6.422, 3.366], [9.317, 10.706, 0.216], [5.306, 7.135, 1.734], [2.977, 8.347, 3.883], [5.693, 2.666, 2.545], [9.63, 8.963, 8.6], [1.788, 10.426, 0.982], [10.639, 7.937, 0.152], [2.255, 5.916, 5.905], [9.537, 0.464, 5.35], [0.083, 9.561, 3.033], [0.999, 10.488, 8.716], [4.836, 4.742, 10.427], [2.382, 5.552, 1.483], [7.709, 7.029, 8.371], [7.942, 0.627, 2.958], [10.385, 3.666, 6.871], [2.03, 4.1, 9.159], [8.897, 6.308, 5.979], [1.651, 0.904, 6.114], [4.453, 3.764, 7.099], [0.102, 1.74, 2.39], [5.37, 7.519, 5.241], [3.163, 2.553, 0.732], [1.519, 3.682, 4.266], [3.611, 7.963, 10.561], [0.076, 8.527, 5.846], [9.155, 3.304, 4.168], [5.767, 2.212, 9.859], [7.388, 8.594, 0.697], [3.234, 9.089, 6.916], [10.713, 4.432, 1.258], [7.877, 5.972, 0.075], [10.133, 5.07, 9.198], [7.39, 4.115, 8.263], [7.554, 9.06, 6.332], [5.603, 10.679, 0.991], [9.176, 1.752, 8.449], [7.399, 4.891, 2.82], [4.183, 5.404, 3.974], [5.526, 9.418, 9.123], [0.636, 2.168, 10.313], [1.728, 7.344, 8.358], [5.474, 10.466, 4.492], [5.018, 6.737, 7.966], [7.283, 1.824, 6.144]], "Zn": [[6.292, 3.285, 6.725], [6.356, 8.384, 7.746], [5.052, 3.09, 0.733], [2.108, 9.665, 2.84], [10.763, 9.736, 1.074], [7.288, 7.448, 5.156], [5.678, 4.332, 3.642], [7.617, 2.448, 9.344], [8.921, 5.215, 7.61], [3.718, 8.102, 8.666], [5.217, 0.377, 9.7], [10.732, 3.606, 3.081], [2.639, 0.046, 7.514], [1.962, 0.692, 10.12], [9.186, 2.224, 6.275], [1.79, 7.77, 6.399], [4.26, 9.205, 5.296], [1.03, 4.445, 6.056], [1.68, 3.787, 0.318], [2.134, 1.907, 4.643], [9.814, 0.064, 8.985], [9.968, 1.709, 0.609], [3.923, 6.255, 0.525], [10.17, 7.998, 4.037], [9.931, 0.434, 3.445], [1.117, 5.684, 8.804], [9.171, 4.537, 0.024], [0.318, 10.405, 5.982], [9.232, 8.094, 6.911], [1.958, 1.465, 1.776], [7.626, 10.427, 1.265], [8.303, 4.975, 4.696], [0.739, 8.676, 9.237], [5.298, 8.771, 0.315], [4.594, 7.343, 3.439], [10.775, 3.049, 8.715]]}}, "structure_relaxed_by_dft": {"cubic_cell_side_angstrom": 10.755, "positions_angstrom": {"In": [[7.848, 2.711, 2.617], [0.472, 6.4, 1.309], [6.276, 5.586, 9.196], [8.571, 7.753, 9.975], [3.863, 3.148, 8.995], [4.95, 0.658, 2.775], [2.215, 5.788, 3.704], [7.408, 10.741, 5.127], [7.352, 6.773, 1.965], [4.499, 5.656, 6.166]], "O": [[3.46, 1.042, 8.887], [6.446, 4.798, 5.437], [2.925, 0.651, 3.246], [8.298, 2.768, 0.541], [8.229, 7.766, 3.554], [0.252, 6.382, 3.359], [9.246, 10.671, 0.193], [5.311, 7.073, 1.722], [2.939, 8.177, 3.807], [5.687, 2.638, 2.586], [9.508, 8.939, 8.565], [1.74, 10.329, 0.847], [10.559, 7.88, 0.115], [2.246, 5.906, 5.91], [9.529, 0.442, 5.394], [0.094, 9.473, 2.975], [0.888, 10.474, 8.415], [4.799, 4.717, 10.399], [2.346, 5.544, 1.487], [7.64, 6.961, 8.299], [7.966, 0.583, 2.971], [10.332, 3.679, 6.845], [1.993, 4.068, 9.108], [8.917, 6.298, 5.938], [1.697, 1.011, 6.046], [4.448, 3.746, 7.115], [0.164, 1.711, 2.409], [5.328, 7.482, 5.266], [3.174, 2.574, 0.72], [1.562, 3.721, 4.212], [3.571, 7.956, 10.555], [0.096, 8.567, 5.84], [9.171, 3.264, 4.173], [5.727, 2.203, 9.842], [7.374, 8.537, 0.699], [3.225, 9.079, 6.872], [10.652, 4.394, 1.235], [7.8, 5.908, 0.083], [10.084, 5.097, 9.177], [7.363, 4.087, 8.237], [7.505, 9.013, 6.297], [5.58, 10.622, 0.988], [9.091, 1.776, 8.373], [7.422, 4.85, 2.832], [4.173, 5.355, 3.983], [5.501, 9.364, 9.084], [0.625, 2.129, 10.252], [1.712, 7.362, 8.34], [5.456, 10.379, 4.45], [4.937, 6.708, 7.961], [7.229, 1.861, 5.939]], "Zn": [[6.279, 3.267, 6.694], [6.284, 8.329, 7.678], [5.068, 3.102, 0.782], [2.087, 9.55, 2.782], [10.655, 9.661, 1.049], [7.246, 7.344, 5.17], [5.693, 4.315, 3.675], [7.57, 2.441, 9.343], [8.884, 5.203, 7.573], [3.67, 8.108, 8.656], [5.179, 0.361, 9.712], [10.728, 3.608, 3.059], [2.765, 0.144, 7.352], [1.856, 0.625, 9.92], [9.142, 2.256, 6.178], [1.769, 7.763, 6.375], [4.228, 9.15, 5.251], [1.05, 4.394, 6.005], [1.668, 3.781, 0.336], [2.105, 1.906, 4.489], [9.616, 0.077, 8.938], [9.938, 1.692, 0.655], [3.887, 6.23, 0.536], [10.118, 7.974, 4.074], [9.992, 0.404, 3.518], [1.136, 5.685, 8.77], [9.099, 4.484, 0.016], [0.307, 10.46, 6.327], [9.201, 8.096, 6.847], [1.98, 1.391, 1.657], [7.597, 10.365, 1.278], [8.337, 4.95, 4.677], [0.667, 8.688, 9.149], [5.294, 8.7, 0.33], [4.657, 7.276, 3.441], [10.727, 3.047, 8.669]]}}, "run_times": ["melt and quench on the learned potential PET-MAD-S 1.6, 6 runs (95 to 99 atoms): 1,746 to 4,964 s each on 16 vCPUs (AMD EPYC, Intel Xeon).", "r²SCAN+rVV10 relaxation in VASP, 6 runs (95 to 99 atoms): 885 to 3,298 s each on 16 vCPUs (AMD EPYC, Intel Xeon).", "r²SCAN response to a field in VASP, 4 runs (97 to 99 atoms): 1,708 to 4,577 s each on 16 vCPUs (AMD EPYC, Intel Xeon).", "r²SCAN+rVV10 force constants in VASP, 4 runs (97 to 99 atoms): 1,492 to 5,466 s each on 16 vCPUs (AMD EPYC, Intel Xeon).", "r²SCAN+rVV10 elastic constants in VASP, 6 runs (95 to 99 atoms): 2,217 to 9,108 s each on 16 vCPUs (AMD EPYC, Intel Xeon).", "HSE06 levels in VASP, 4 runs (97 to 99 atoms): 243 to 381 s each on 16 vCPUs (AMD EPYC, Intel Xeon).", "r²SCAN optical spectrum in VASP, 4 runs (97 to 99 atoms): 1,330 to 2,274 s each on 16 vCPUs (AMD EPYC, Intel Xeon).", "r²SCAN response to a field in VASP (again, by damped steps, as the Born charges had missed their sum rule) (97 atoms): 2,310 s on 16 vCPUs (Intel Xeon)."]}